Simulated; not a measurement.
{"formula": "LaMg6Ag4", "space_group": "P-6m2", "property": "orbital make-up of the electronic states", "method": {"name": "r²SCAN, with Löwdin's projections of the states", "program": "our DFT code", "known_error": "In our tests on 61 crystals, our DFT code and VASP agreed within 0.05 eV on a centre and 1 point on a share nine times in ten, but another choice of orbitals often changes a share by 10 to 60% of itself, and typically moves a centre by 0.1 eV, or by 0.3 for an early metal's d and 0.7 for a metal's p."}, "notes": ["Our DFT code projects the states on free atoms' orbitals, made orthogonal by Löwdin's method, and our own script averages over energy, so counts and shares are approximate.", "A shell's centre is the mean energy of the middle 80% of its filled states, over all its element's atoms, and its marks are the means around their 10% and 90% points. Its count includes its share of the bonds, so a formally empty shell has one too.", "Energies are from the Fermi level, and states are counted down to −12 eV, or −17 for La 5d. A shell may have gaps between its marks, so its centre is a mean and needn't be a level. Weight in a distant band can pull a mark far out, and the centre too.", "Densities of states are of both spins, and are converged to about 5%, except beside narrow peaks and in dips. Those at the Fermi level are averaged over about 0.1 eV, so beside a steep edge they take in its tail.", "The d shell of La is wide enough to take in part of the neighbours' states, so its weight in the filled states and at the Fermi level can be too high.", "The f shell of La is empty in the free atom, so its count is mixed in from other states, and its weight in the filled states and at the Fermi level depends much on the projection."], "caution": "Some of these results are doubtful; see the notes after them.", "structure": {"cell": {"a": 7.919, "c": 4.375}, "sites": [["La", "1a", 0, 0, 0], ["Mg", "3j", 0.5331, 0.4669, 0], ["Mg", "3k", 0.2016, 0.7984, 0.5], ["Ag", "1c", "1/3", "2/3", 0], ["Ag", "3k", 0.7972, 0.2028, 0.5]], "relaxed_in": "r²SCAN", "starting_structure": "a calculated one from the Alexandria database"}, "values": {"filled_shells": {"La 5d": {"electrons_per_atom": 2.6, "centre_eV": -1.32, "lower_mark_eV": -4.3, "upper_mark_eV": -0.1}, "La 4f": {"electrons_per_atom": 0.1, "centre_eV": -1.15, "lower_mark_eV": -4.4, "upper_mark_eV": -0.1}, "Ag 4d": {"electrons_per_atom": 9.9, "centre_eV": -5.26, "lower_mark_eV": -5.7, "upper_mark_eV": -4.7}}, "states_at_the_fermi_level_per_eV_per_atom": 0.51, "mean_states_per_eV_per_atom_in_ranges_from_the_fermi_level": {"−1.5 to 0 eV": 0.42, "−0.3 to 0 eV": 0.61, "0 to 0.3 eV": 0.48, "0 to 1.5 eV": 0.43}, "shares_at_the_fermi_level_percent": {"La 5d": 31, "Ag 4d": 3, "La 4f": 2, "the rest": 65}, "states_at_the_fermi_level_per_eV_per_atom_of_its_element": {"La 5d": 1.73, "La 4f": 0.1, "Ag 4d": 0.036}}, "ground_state": {"method": "r²SCAN", "program": "our DFT code", "energy_above_hull_meV_per_atom": 21, "magnetic_order": "none"}, "notes_on_the_results": {"notes": ["Within 1.5 eV of the Fermi level the density of states, per eV and atom and averaged over about 0.1 eV, is highest (0.76) at the upper end of that range. Within 1.5 eV of the Fermi level it is lowest (0.27) at +0.85 eV.", "The rest of the states lies in shells that aren't named, such as most elements' outer s, or in no orbital, as between the atoms. At the Fermi level it is so large that the named shells are a poor description. Most metals' empty p shells aren't projected on, so their neighbours' counts and shares take in part of that weight."]}, "run_times": {"this_property": ["Our DFT code, r²SCAN single point with density of states (11 atoms, 200 k-points, 1,500-point k-mesh for the density of states): 28 s on 16 vCPUs (AMD EPYC)."]}}